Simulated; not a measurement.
{"formula": "CuSeO3·2H2O", "space_group": "P2_12_12_1", "property": "effective masses", "method": {"name": "r²SCAN without spin–orbit coupling or phonons, as the bare bands' conductivity masses, averaged over each edge's carriers at 300 K", "program": "The DFT code and BoltzTraP2 26.3.1", "known_error": "We have no test on magnets or on bands as narrow as its electrons' and holes', whose masses depend strongly on the functional, and whose real carriers often hop as small polarons."}, "notes": ["A carrier's mass is the harmonic mean over directions.", "The distance to the next band is the least at one k-point, among the states within 0.1 eV of the edge.", "The moments are held in their order, which a real crystal may have lost at 300 K. Another order, even of nearly the same energy, can halve or double a heavy mass.", "Coordinates of k are in the reciprocal axes of the conventional cell.", "The remaining notes are on the crystal's structure and ground state.", "r²SCAN can choose the wrong magnetic order, or give one to a crystal that really has none."], "caution": "Some of these results are doubtful; see the notes after them.", "values": {"electron_mass_mₑ": 8.3, "electron_masses_by_direction_mₑ": {"along c": 3.7, "along a": 20, "along b": 23}, "electron_density_of_states_mass_mₑ": 10, "effective_density_of_conduction_states_at_300_K_per_cm3": 8.3e+20, "conduction_bottom_at": "zone-boundary point k = (0.5, 0, 0)", "distance_to_the_next_conduction_band_of_its_spin_eV": 0.04, "hole_mass_mₑ": 13, "hole_masses_by_direction_mₑ": {"along c": 5.8, "along a": 35, "along b": 45}, "hole_density_of_states_mass_mₑ": 13, "effective_density_of_valence_states_at_300_K_per_cm3": 1.1e+21, "valence_top_at": "near k = (0.37, 0.22, 0)", "distance_to_the_next_valence_band_of_its_spin_eV": 0.0}, "structure": {"cell": {"a": 6.604, "b": 7.367, "c": 9.175}, "sites": [["Cu", "4a", 0.2275, 0.0381, 0.0971], ["H", "4a", 0.0103, 0.449, 0.1576], ["H", "4a", 0.0691, 0.6476, 0.1809], ["H", "4a", 0.121, 0.3158, 0.9439], ["H", "4a", 0.1904, 0.624, 0.541], ["Se", "4a", 0.0223, 0.7911, 0.8597], ["O", "4a", 0.0018, 0.9793, 0.9685], ["O", "4a", 0.019, 0.8915, 0.6903], ["O", "4a", 0.0463, 0.064, 0.3102], ["O", "4a", 0.188, 0.2958, 0.0399], ["O", "4a", 0.223, 0.2176, 0.6382]], "relaxed_in": "r²SCAN", "starting_structure": "a measured one from the Crystallography Open Database"}, "ground_state": {"method": "r²SCAN", "program": "dft", "energy_above_hull_meV_per_atom": 0, "magnetic_order": "antiferromagnetic"}, "notes_on_the_results": {"notes": ["HSE06 puts the valence top at zone-boundary point k = (0.5, 0.5, 0), so the holes' masses may differ from these.", "The gap of these bands, 1.76 eV, is well under HSE06's, 4.14, but HSE06 can overstate the gaps of such compounds, so either may be the nearer.", "The remaining notes are on the crystal's structure and ground state.", "Without a U, the gap in r²SCAN of a compound with moments on an open d shell can be several times too narrow."]}, "run_times": {"this_property": ["r²SCAN single point with band energies, 6 runs (44 atoms, 96 k-points, spin-polarised): from 65 s (bands at 1 k-point) to 4.9 min (bands at 320 k-points) on 16 vCPUs (AMD EPYC), summing to 19 min.", "BoltzTraP2, band interpolation and Boltzmann transport (44 atoms, 12 bands, 539 irreducible k-points): 8 s on 4 vCPUs (AMD EPYC).", "Together these used 5.0 vCPU-hours."]}}